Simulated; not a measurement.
{"material": "amorphous Ni₆₆Hf₂₈Si₆", "family": "amorphous metals", "design": {"base": "Ni", "second": "Si", "second_percent": 6, "third": "Hf", "third_percent": 28, "fourth": null, "fourth_percent": 0}, "nominal_atomic_percent": {"Hf": 28.0, "Ni": 66.0, "Si": 6.0}, "method": "One cell of this glass, which learned potentials quenched from the melt and DFT then relaxed. One cell's values scatter about the glass's. So fast a quench leaves more disorder than a real glass has, and the composition may really crystallise or unmix. VASP then calculated the cells in r²SCAN at one k-point, without spin. A cell counts as relaxed if no force is over 0.15 eV/Å. For the moduli, our DFT code relaxed the atoms of this cell further, to a tolerance of 0.01 eV/Å, in r²SCAN at one k-point, at VASP's volume and with spin treated as in VASP. Atoms moved by up to 0.34 Å, so the moduli are of a slightly different structure from the other values'. Our DFT code then relaxed the atoms again under each of six strains, at ±1%. A cell gives no moduli if an atom then moves by over 0.15 Å. One k-point is coarse for a metal, so a finer mesh could move the moduli either way. The moduli are Voigt's averages, an upper bound. Neighbours are counted within the mean of their solid-angle shells, and their means are over the atoms. The mean bond length averages each kind of bond's median. The formation energy is from the elements' crystals and molecules, whose runs had their own cutoff and k-meshes, with no correction.", "check_against_measurements": {"summary": "Against measurements on amorphous metals, this method's mean error, and its root-mean-square error in a change, were: density 3% high and 9% (31 cases); Young's modulus 9% low and 17% (58 cases, and 2 with no value). Over amorphous materials of all sorts, they were 1% high and 2% for 50 bond lengths, and 1% high and 13% for 53 coordination numbers. No formation energy or thermal conductivity was compared. Magnetisations were compared almost only for alloys rich in Fe, Co and Ni. The spins start parallel, so a dilute alloy can keep a moment here and really be no ferromagnet, as Co₄₅Y₅₅ did, with 0.12 T. Moduli for which DFT relaxed the atoms under strain, as here, weren't compared with measurements. In those that were, a learned potential proposed how the atoms shift, which relaxes them less fully, and so gives stiffer values. So this record's method is probably further below measured moduli, on average, than that comparison shows.", "properties": {"density": {"bar": "missed, with an error in a change of 9%, against a bar of 5.5% and 80% for predicting no change", "least_change_taken_as_resolved": "10%"}, "Young's modulus": {"bar": "unchecked", "least_change_taken_as_resolved": "22%"}}}, "known_limit": "The mean bond length averages each kind of bond's median length, by their numbers. So it isn't a true mean, and can't show a tail of long bonds.", "atoms_in_the_cell": {"Hf": 28, "Ni": 66, "Si": 6}, "density_g_per_cm3": 11.205, "youngs_modulus_gpa": 116.615, "mean_coordination": 11.8, "mean_bond_length_angstrom": 2.645, "formation_energy_ev_per_atom": -0.414, "bulk_modulus_gpa": 182.585, "shear_modulus_gpa": 41.841, "failures": [], "structure_from_the_learned_potential": {"cubic_cell_side_angstrom": 11.0, "positions_angstrom": {"Hf": [[9.031, 0.262, 4.583], [6.659, 6.378, 10.576], [2.734, 1.254, 7.099], [0.457, 5.116, 0.996], [5.487, 8.472, 6.976], [5.477, 1.412, 9.461], [2.081, 8.489, 3.862], [2.937, 6.404, 7.615], [1.706, 4.09, 9.261], [7.796, 2.825, 6.176], [9.922, 6.625, 9.603], [5.616, 5.101, 6.115], [9.559, 7.938, 4.672], [10.372, 4.879, 5.474], [3.631, 5.822, 0.481], [0.241, 9.951, 6.514], [10.946, 1.653, 8.575], [3.177, 1.081, 1.19], [2.458, 2.871, 4.182], [6.484, 10.154, 2.123], [10.334, 7.855, 1.667], [2.975, 9.023, 10.643], [9.449, 9.95, 9.335], [4.659, 0.595, 4.154], [7.44, 7.184, 2.571], [7.285, 3.839, 2.877], [0.106, 1.36, 2.292], [7.802, 2.815, 0.005]], "Ni": [[4.493, 5.093, 9.247], [4.574, 7.542, 9.375], [0.915, 7.411, 5.948], [1.609, 6.607, 10.038], [6.268, 6.206, 8.138], [4.639, 10.749, 6.539], [5.875, 7.009, 4.456], [0.428, 8.737, 10.568], [1.312, 9.874, 1.59], [9.058, 0.438, 7.183], [1.052, 2.47, 0.113], [4.121, 7.308, 2.825], [9.915, 3.952, 7.897], [6.952, 10.597, 8.257], [7.796, 8.066, 8.613], [3.669, 7.0, 5.32], [2.559, 10.475, 5.392], [8.137, 4.713, 9.353], [1.967, 5.253, 5.245], [7.887, 5.327, 4.885], [7.531, 7.289, 6.196], [2.687, 1.224, 9.645], [2.205, 0.26, 3.311], [7.113, 9.204, 4.609], [8.482, 1.064, 1.97], [1.207, 3.452, 6.815], [6.989, 1.437, 3.742], [0.045, 10.002, 3.71], [5.32, 3.016, 4.525], [6.846, 0.305, 5.98], [4.268, 5.009, 3.882], [9.843, 1.385, 10.841], [0.723, 1.112, 4.939], [8.797, 5.541, 0.674], [1.542, 10.35, 8.685], [9.411, 5.51, 2.968], [3.589, 3.188, 10.766], [0.439, 6.508, 3.64], [9.404, 2.788, 3.912], [1.858, 7.423, 1.469], [9.636, 3.381, 1.616], [5.699, 4.0, 0.208], [9.785, 7.571, 7.186], [0.499, 5.773, 7.694], [2.406, 3.676, 1.781], [5.321, 8.126, 0.877], [4.238, 10.17, 8.793], [6.294, 3.664, 8.398], [8.094, 8.503, 0.253], [5.636, 5.651, 2.0], [4.608, 9.115, 4.518], [7.557, 0.137, 10.804], [8.789, 9.47, 2.706], [4.973, 10.613, 0.183], [5.327, 2.058, 6.706], [0.435, 3.979, 3.284], [10.161, 3.8, 10.235], [3.915, 3.043, 8.403], [9.907, 10.296, 0.882], [5.913, 1.624, 1.381], [3.801, 9.674, 2.187], [8.152, 1.925, 8.739], [0.84, 8.107, 8.286], [10.241, 2.254, 6.165], [3.557, 3.742, 6.221], [2.869, 8.947, 7.11]], "Si": [[4.636, 3.336, 2.201], [0.83, 0.099, 10.735], [2.363, 5.695, 3.009], [6.209, 9.216, 9.911], [8.286, 9.409, 6.686], [8.331, 5.543, 7.278]]}}, "structure_relaxed_by_dft": {"cubic_cell_side_angstrom": 11.024, "positions_angstrom": {"Hf": [[9.013, 0.223, 4.522], [6.644, 6.323, 10.612], [2.77, 1.232, 7.194], [0.481, 5.1, 1.039], [5.496, 8.476, 6.987], [5.417, 1.446, 9.528], [2.077, 8.531, 3.923], [2.892, 6.42, 7.668], [1.67, 4.087, 9.304], [7.895, 2.823, 6.248], [9.856, 6.743, 9.652], [5.61, 5.079, 6.287], [9.582, 7.941, 4.635], [10.446, 4.914, 5.472], [3.615, 5.882, 0.411], [0.247, 9.955, 6.498], [10.931, 1.664, 8.557], [3.257, 1.097, 1.184], [2.404, 2.793, 4.215], [6.428, 10.154, 2.219], [10.361, 7.849, 1.668], [2.965, 9.071, 10.667], [9.406, 10.059, 9.339], [4.685, 0.682, 4.187], [7.39, 7.183, 2.566], [7.31, 3.9, 2.838], [0.097, 1.331, 2.259], [7.79, 2.825, 11.018]], "Ni": [[4.54, 5.161, 9.251], [4.592, 7.602, 9.361], [0.927, 7.368, 5.95], [1.525, 6.625, 10.093], [6.417, 6.266, 8.18], [4.68, 10.767, 6.534], [5.87, 6.954, 4.51], [0.391, 8.769, 10.561], [1.324, 9.897, 1.554], [9.114, 0.461, 7.106], [1.048, 2.506, 0.148], [4.18, 7.375, 2.845], [9.966, 3.928, 7.908], [6.874, 10.704, 8.198], [7.838, 8.171, 8.613], [3.665, 7.019, 5.365], [2.561, 10.648, 5.381], [8.218, 4.724, 9.335], [2.023, 5.234, 5.244], [7.892, 5.255, 4.929], [7.567, 7.296, 6.192], [2.664, 1.218, 9.684], [2.194, 0.223, 3.268], [7.143, 9.145, 4.599], [8.514, 1.041, 1.949], [1.297, 3.53, 6.89], [7.043, 1.504, 3.69], [0.007, 9.947, 3.608], [5.482, 3.07, 4.618], [6.869, 0.3, 5.877], [4.3, 5.02, 4.014], [9.846, 1.395, 10.84], [0.596, 0.99, 4.824], [8.837, 5.542, 0.668], [1.492, 10.372, 8.685], [9.416, 5.563, 2.998], [3.532, 3.236, 10.777], [0.499, 6.477, 3.62], [9.367, 2.767, 3.917], [1.874, 7.454, 1.485], [9.657, 3.383, 1.619], [5.65, 3.947, 0.281], [9.827, 7.644, 7.174], [0.416, 5.807, 7.777], [2.457, 3.688, 1.841], [5.353, 8.124, 0.841], [4.157, 10.243, 8.798], [6.313, 3.677, 8.572], [8.116, 8.479, 0.219], [5.547, 5.607, 2.026], [4.59, 9.187, 4.578], [7.536, 0.132, 10.866], [8.753, 9.47, 2.633], [5.033, 10.581, 0.186], [5.452, 2.014, 6.853], [0.418, 3.907, 3.319], [10.172, 3.811, 10.278], [3.894, 3.126, 8.392], [9.958, 10.314, 0.882], [5.944, 1.614, 1.414], [3.78, 9.711, 2.204], [8.161, 1.845, 8.783], [0.882, 8.12, 8.294], [10.417, 2.322, 6.102], [3.612, 3.636, 6.159], [2.851, 8.973, 6.998]], "Si": [[4.656, 3.291, 2.348], [0.847, 0.132, 10.744], [2.47, 5.73, 3.012], [6.26, 9.22, 9.886], [8.272, 9.451, 6.677], [8.429, 5.581, 7.274]]}}, "run_times": ["tight r²SCAN relaxation in our DFT code, 6 runs (100 atoms): 37 to 173 s each on 16 vCPUs (AMD EPYC, Intel Xeon).", "r²SCAN relaxations in our DFT code at a strain of each sign, 22 runs (100 atoms): 72 to 259 s each on 16 vCPUs (AMD EPYC, Intel Xeon)."]}